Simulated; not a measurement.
{"formula": "SrSi2", "space_group": "P4_332", "property": "Bader charges", "method": {"name": "r²SCAN, with Bader's analysis of the density", "program": "our DFT code", "known_error": "In our tests on over 100 crystals, our DFT code's and VASP's mean charges of an element differed by 0.01 e in the median, and by about 0.3 e at most, in perchlorates, where our DFT code's match a calculation with all the electrons."}, "notes": ["A Bader charge is not an oxidation state: in a salt it's usually smaller, and in an alloy it also counts how the atoms share the space.", "Our own script averages the atoms' charges, and gives any maximum of the density on a bond between two like atoms of a non-metal or metalloid to those atoms.", "Electrons between the atoms, as in an electride, count as an atom's unless the density has a maximum there."], "caution": "The crystal's structure or ground state is in some doubt; see the notes after the results.", "values": {"mean_charges_e": {"Sr": 1.38, "Si": -0.69}, "mean_basin_volumes_Å3": {"Sr": 19.7, "Si": 25.2}}, "structure": {"cell": {"a": 6.544}, "sites": [["Sr", "4a", 0.125, 0.125, 0.125], ["Si", "8c", 0.4218, 0.4218, 0.4218]], "relaxed_in": "r²SCAN", "starting_structure": "a measured one from the Crystallography Open Database"}, "ground_state": {"method": "r²SCAN", "program": "our DFT code", "energy_above_hull_meV_per_atom": 0, "magnetic_order": "none"}, "notes_on_the_results": {"notes": ["The remaining notes are on the crystal's structure and ground state.", "The ground state's bands, in r²SCAN, touch or overlap only slightly, and that functional can close a real gap."]}, "run_times": {"this_property": ["Our DFT code, r²SCAN single point with Bader charges (12 atoms, 500 k-points): 14 s on 4 vCPUs (AMD EPYC)."]}}